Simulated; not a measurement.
{"material": "Ti2CS", "space_group": "P6_3/mmc (194)", "method": "Plane-wave PAW DFT in our DFT code, on a perfect, fully ordered crystal, which may really be disordered, or stable only at another pressure or temperature. The main method, r²SCAN, relaxed it at 0 K within its space group, and searched its primitive cell for a lower electronic or magnetic state. Its Fermi surface is in r²SCAN, PBEsol, LAK (the meta-GGA of Lebeda, Aschebrock and Kümmel) and HSE06, all from that structure and any moments, with no further search. Spin–orbit coupling is left out unless it's named. The interpolated bands were cut into sheets at a row of energies, for a thermal mean at 295 K, and Chambers's formula was summed over the electrons' semiclassical orbits on them, without magnetic breakdown. Except in any section on phonons, the scattering isn't calculated. Every state is assumed to have either the same mean free path λ or the same relaxation time, whose size then cancels from the weak-field Hall coefficient.", "definitions": "The Hall tensor R is that of E = (R B) × J, and is negative for electrons. Its mean is a third of its trace. The Hall density is 1/|eR|, from that mean, and counts the carriers only for a single round pocket. ρλ is the resistivity times an equal path, and its mean is that of the mean conductivity. The Hall mobility is the size of the mean R over the mean resistivity, so in an anisotropic metal it mixes directions. It's left out where the anisotropy is extreme, or puts it above the mobility for every choice of axes. The ballistic conductance is per area of the named plane. x lies along a, y in the plane of a and b, and z at right angles to both.", "tests": "Our tests, as shares of a Hall tensor's largest component (or of 0.5e-10 m³/C, if that is more), for assumed scattering: in the main method, finer meshes and sheets moved about 4,000 metals' tensors at 0 K by a median 0.3%, about one in 100 by over 10%, and the worst by 56%. Our own sum over the triangles stands in for the orbits where the usual sheets failed, where ρλ differs over tenfold between directions, or where the tensors at 0 and 295 K lie very far apart. In PBEsol, VASP with BoltzTraP2 repeated 131 cells of up to 8 atoms within a median 2.5% for equal paths and 5% for equal times, though a tenth were over about 20% off, and the worst 73%. The finer settings moved the mean transverse magnetoresistance at 100 T nm by a median 0.3% of itself and up to 20%, where it's over 0.001%. HSE06's k-mesh is twice as coarse as the others', and neither it nor the phonons' meshes were tested.", "lab_check": "Our Hall coefficients missed their lab check, which was fixed beforehand for equal paths. In 15 nonmagnetic compounds at room temperature, two of them silicides and none an aluminide, the main method's differed from the measured ones by a median 59%, with one sign wrong, and 5 of 14 elements' signs were wrong too. For equal times the compounds' differed by 57%, with no sign wrong. With the phonons' own scattering they differed by 39%, with no sign wrong, in the 14 that gave a value. Most of the measurements are of films or were read off figures, and three doubtful ones were left out. Other studies of three of our worst misses, which we looked for only afterwards, differ from those used by up to tenfold and lie nearer to ours, so these figures may overstate our errors up to twofold.", "series": ["Crystals in P6_3/mmc with 2 C, 2 S and 4 X in the primitive cell: Hall coefficients", "Crystals in P6_3/mmc with 2 C, 4 Ti and 2 X in the primitive cell: Hall coefficients"], "with_the_phonons'_scattering": "Its phonons weren't calculated, so its stability is unchecked too.", "Hall_coefficient_at_295_K_for_assumed_scattering_1e-10_m3_C": {"r²SCAN": {"equal_mean_free_paths": {"field along a": -20.4, "field along c": -7.78, "mean": -16.2}, "equal_relaxation_times": {"field along a": -18.7, "field along c": -11.0, "mean": -16.1}}, "PBEsol": {"equal_mean_free_paths": {"field along a": -20.6, "field along c": -7.37, "mean": -16.2}, "equal_relaxation_times": {"field along a": -20.5, "field along c": -12.7, "mean": -17.9}}, "LAK": {"equal_mean_free_paths": {"field along a": -20.9, "field along c": -7.48, "mean": -16.4}, "equal_relaxation_times": {"field along a": -17.9, "field along c": -10.2, "mean": -15.3}}, "HSE06": {"equal_mean_free_paths": {"field along a": -22.9, "field along c": -7.42, "mean": -17.8}, "equal_relaxation_times": {"field along a": -18.8, "field along c": -10.8, "mean": -16.1}}}, "its_mean_for_equal_paths": {"sign": "All 4 methods with a value have it negative, though they share that assumption.", "range_across_methods_1e-10_m3_C": 1.6, "as_percent_of_their_mean_size": 9.6}, "from_that_mean": {"r²SCAN": {"sign": "as of electrons", "Hall_density_1e22_per_cm3": 0.385, "Hall_density_per_atom": 0.048, "Hall_mobility_for_each_nm_of_path_cm2_V_s": 5.64}, "PBEsol": {"sign": "as of electrons", "Hall_density_1e22_per_cm3": 0.385, "Hall_density_per_atom": 0.048, "Hall_mobility_for_each_nm_of_path_cm2_V_s": 5.56}, "LAK": {"sign": "as of electrons", "Hall_density_1e22_per_cm3": 0.38, "Hall_density_per_atom": 0.0473, "Hall_mobility_for_each_nm_of_path_cm2_V_s": 5.76}, "HSE06": {"sign": "as of electrons", "Hall_density_1e22_per_cm3": 0.351, "Hall_density_per_atom": 0.0438, "Hall_mobility_for_each_nm_of_path_cm2_V_s": 5.95}}, "by_band_in_r²SCAN_for_equal_paths": {"about": "The bands near the Fermi level, upwards in energy, but for those with next to no part. Two that a screw axis sticks together on a face of the zone count as one.", "bands": [{"percent_of_the_conductivity": 38.5, "part_of_the_mean_Hall_coefficient_1e-10_m3_C": 10.2}, {"percent_of_the_conductivity": 61.4, "part_of_the_mean_Hall_coefficient_1e-10_m3_C": -26.4}, {"percent_of_the_conductivity": 0.1, "part_of_the_mean_Hall_coefficient_1e-10_m3_C": -0.043}]}, "magnetoresistance": {"about": "The rise of the resistivity in a field, in % and to no finer than 0.001, for equal paths. It depends only on the field times the path. A mean is over fields and currents along x, y and z. These values have no lab check.", "transverse_mean": {"r²SCAN": {"100 T nm": 4.7, "1000 T nm": 110.0}, "PBEsol": {"100 T nm": 4.6, "1000 T nm": 120.0}, "LAK": {"100 T nm": 4.6, "1000 T nm": 110.0}, "HSE06": {"100 T nm": 5.0, "1000 T nm": 120.0}}, "longitudinal_mean": {"r²SCAN": {"100 T nm": 2.5, "1000 T nm": 34.0}, "PBEsol": {"100 T nm": 2.5, "1000 T nm": 35.0}, "LAK": {"100 T nm": 2.4, "1000 T nm": 33.0}, "HSE06": {"100 T nm": 2.5, "1000 T nm": 32.0}}, "in_r²SCAN_at_100_T_nm": {"field along x": {"current along x": 2.7, "current along y": 4.9, "current along z": 4.3}, "field along y": {"current along x": 5.0, "current along y": 2.4, "current along z": 4.2}, "field along z": {"current along x": 4.7, "current along y": 4.7, "current along z": 2.3}}}, "Fermi_surface": {"r²SCAN": {"rho_lambda_1e-16_ohm_m2": {"along a": 26.2, "along c": 35.7, "mean": 28.7}, "mean_speed_1e5_m_s": 4.41, "ballistic_conductance_1e15_S_m2": {"(0001)": 0.215, "(10-10)": 0.272, "(11-20)": 0.275, "(10-11)": 0.272}}, "PBEsol": {"rho_lambda_1e-16_ohm_m2": {"along a": 26.9, "along c": 34.9, "mean": 29.1}, "mean_speed_1e5_m_s": 4.32, "ballistic_conductance_1e15_S_m2": {"(0001)": 0.219, "(10-10)": 0.266, "(11-20)": 0.269, "(10-11)": 0.267}}, "LAK": {"rho_lambda_1e-16_ohm_m2": {"along a": 25.6, "along c": 37.0, "mean": 28.6}, "mean_speed_1e5_m_s": 4.49, "ballistic_conductance_1e15_S_m2": {"(0001)": 0.211, "(10-10)": 0.277, "(11-20)": 0.28, "(10-11)": 0.276}}, "HSE06": {"rho_lambda_1e-16_ohm_m2": {"along a": 26.7, "along c": 39.3, "mean": 29.9}, "mean_speed_1e5_m_s": 5.46, "ballistic_conductance_1e15_S_m2": {"(0001)": 0.199, "(10-10)": 0.265, "(11-20)": 0.268, "(10-11)": 0.265}}}, "at_0_K": {"Hall_coefficient_1e-10_m3_C": {"r²SCAN": {"equal_mean_free_paths": {"field along a": -28.0, "field along c": -8.1, "mean": -21.4}, "equal_relaxation_times": {"field along a": -22.2, "field along c": -12.4, "mean": -19.0}}}, "largest_change_of_a_component_with_finer_meshes_and_sheets_in_r²SCAN": {"equal_mean_free_paths": {"1e-10_m3_C": 0.65, "percent_of_the_largest_component": 2.3}, "equal_relaxation_times": {"1e-10_m3_C": 0.047, "percent_of_the_largest_component": 0.2}}}, "copper_calculated_likewise": {"Hall_coefficient_at_295_K_1e-10_m3_C": {"with_the_phonons'_scattering": {"r²SCAN": -0.399, "PBEsol": -0.389, "RPBE": -0.477}, "equal_mean_free_paths": {"r²SCAN": -0.357, "PBEsol": -0.358, "LAK": -0.35, "HSE06": -0.375}, "equal_relaxation_times": {"r²SCAN": -0.452, "PBEsol": -0.453, "LAK": -0.444, "HSE06": -0.472}}, "transverse_magnetoresistance_at_100_T_nm_percent": {"r²SCAN": 0.027, "PBEsol": 0.027, "LAK": 0.027, "HSE06": 0.028}}, "structure_in_r²SCAN": {"conventional_cell": {"lengths_A": [3.2026, 3.2026, 11.2221], "angles_deg": [90.0, 90.0, 120.0]}, "primitive_vectors_A": [[3.2026, 0.0, 0.0], [-1.6013, 2.7735, 0.0], [0.0, 0.0, 11.2221]], "fractional_sites": [["Ti", 0.3333, 0.6667, 0.599], ["Ti", 0.6667, 0.3333, 0.099], ["Ti", 0.6667, 0.3333, 0.401], ["Ti", 0.3333, 0.6667, 0.901], ["C", 0.0, 0.0, 0.0], ["C", 0.0, 0.0, 0.5], ["S", 0.3333, 0.6667, 0.25], ["S", 0.6667, 0.3333, 0.75]]}, "run_times": ["r²SCAN relaxation of the crystal, with a search for lower electronic states, in our DFT code (8 atoms): 38 s on 32 vCPUs (Intel Xeon).", "r²SCAN Fermi sheets at 295 K, with their orbits in a magnetic field, in our DFT code (8 atoms): 166 s on 16 vCPUs (AMD EPYC).", "r²SCAN Fermi sheets at 0 K, with their orbits in a magnetic field, in our DFT code, 2 runs (8 atoms): 49 to 51 s each on 16 vCPUs (Intel Xeon).", "PBEsol Fermi sheets at 295 K, with their orbits in a magnetic field, in our DFT code (8 atoms): 95 s on 16 vCPUs (AMD EPYC).", "LAK Fermi sheets at 295 K, with their orbits in a magnetic field, in our DFT code (8 atoms): 103 s on 16 vCPUs (AMD EPYC).", "HSE06 Fermi sheets at 295 K, with their orbits in a magnetic field, in our DFT code (8 atoms): 241 s on 16 vCPUs (AMD EPYC)."]}